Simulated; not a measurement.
{"formula": "Na4Ac3ScS8", "space_group": "R-3m", "property": "orbital make-up of the electronic states", "method": {"name": "r²SCAN+rVV10, with Löwdin's projections of the states", "program": "our DFT code", "known_error": "In our tests on 61 crystals, our DFT code and VASP agreed within 0.05 eV on a centre and 1 point on a share nine times in ten, but another choice of orbitals often changes a share by 10 to 60% of itself, and typically moves a centre by 0.1 eV, or by 0.3 for an early metal's d and 0.7 for a metal's p."}, "notes": ["Our DFT code projects the states on free atoms' orbitals, made orthogonal by Löwdin's method, and our own script averages over energy, so counts and shares are approximate.", "A shell's centre is the mean energy of the middle 80% of its filled states, over all its element's atoms, and its marks are the means around their 10% and 90% points. Its count includes its share of the bonds, so a formally empty shell has one too.", "The shares of the highest filled and the lowest empty state are means over any states that are degenerate with them. Those within 0.3 eV can differ, since a flatter band nearby can outweigh that state.", "The rest of the states lies in shells that aren't named, such as most elements' outer s, or in no orbital, as between the atoms. Most metals' empty p shells aren't projected on, so their neighbours' counts and shares take in part of that weight.", "The d shells of Sc and Ac are wide enough to take in part of the neighbours' states, so their weight in the filled states can be too high.", "The f shell of Ac is empty in the free atom, so its count is mixed in from other states, and its weight in the filled states depends much on the projection.", "The values leave out spin–orbit coupling.", "The remaining notes are on the crystal's structure and ground state.", "The gap in r²SCAN+rVV10 is typically 20 to 30% too narrow, by our tests."], "structure": {"cell": {"a": 8.406, "c": 19.805}, "sites": [["Na", "3a", 0, 0, 0], ["Na", "9e", 0.5, 0, 0], ["Sc", "3b", 0, 0, 0.5], ["Ac", "9d", 0.5, 0, 0.5], ["S", "6c", 0, 0, 0.2506], ["S", "18h", 0.1523, 0.8477, 0.5776]], "relaxed_in": "r²SCAN+rVV10", "starting_structure": "a calculated one from the Alexandria database"}, "values": {"filled_shells": {"Sc 3d": {"electrons_per_atom": 1.5, "centre_eV": null, "lower_mark_eV": null, "upper_mark_eV": -0.7}, "Ac 6d": {"electrons_per_atom": 1.8, "centre_eV": null, "lower_mark_eV": null, "upper_mark_eV": -0.7}, "Ac 5f": {"electrons_per_atom": 0.5, "centre_eV": -1.94, "lower_mark_eV": -10.2, "upper_mark_eV": -0.2}, "S 3p": {"electrons_per_atom": 4.8, "centre_eV": -1.16, "lower_mark_eV": -2.3, "upper_mark_eV": -0.2}}, "shares_within_0.3_eV_of_the_valence_band_top_percent": {"S 3p": 89, "Ac 5f": 5, "Ac 6d": 2, "the rest": 4}, "shares_within_0.3_eV_of_the_conduction_band_bottom_percent": {"Ac 6d": 41, "Sc 3d": 39, "S 3p": 11, "Ac 5f": 1, "the rest": 8}, "shares_of_the_highest_filled_state_percent": {"S 3p": 91, "Ac 5f": 7, "the rest": 2}, "shares_of_the_lowest_empty_state_percent": {"Ac 6d": 48, "Sc 3d": 33, "S 3p": 10, "the rest": 8}}, "ground_state": {"method": "r²SCAN+rVV10", "program": "our DFT code", "energy_above_hull_meV_per_atom": 57, "magnetic_order": "none"}, "notes_on_the_results": {"notes": ["Part of Sc 3d lies far down, among the s bands, which pull its lower mark down to −7.0 eV, and can pull its centre too, which comes out at −1.61 eV, so neither is given as a value.", "Part of Ac 6d lies far down, among the s bands, which pull its lower mark down to −11.1 eV, and can pull its centre too, which comes out at −3.17 eV, so neither is given as a value.", "Energies are from the valence-band top, and states are counted down to −12 eV, or −17 for Sc 3d, Ac 6d and S 3p. A shell may have gaps between its marks, so its centre is a mean and needn't be a level. Weight in a distant band can pull a mark far out, and the centre too."]}, "run_times": {"this_property": ["Our DFT code, r²SCAN+rVV10 single point with density of states (16 atoms, 4×4×4 k-mesh, 8×8×8 k-mesh for the density of states): 50 s on 16 vCPUs (Intel Xeon)."]}}